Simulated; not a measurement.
{"formula": "Zr5AlSb3", "space_group": "P6_3/mcm", "property": "optical response and colour of a metal", "method": {"name": "r²SCAN", "program": "dft", "known_error": "In our tests on 21 metals, its reflectance near 633 nm missed the measured one by 4 percentage points in the median, but by 19 to 28 in copper, TiN and AuAl₂, and in an earlier test by 38 in VN."}, "notes": ["The spectrum is that of independent particles, without local fields or spin–orbit coupling. The free electrons' damping isn't calculated, but taken as 0.1 eV. The transitions between bands are smeared by 0.1 eV, and their lifetimes, which would smooth peaks and dips, are left out.", "A reflectance is a flat surface's at normal incidence, and the colour is that of its mirror reflection in daylight. They and ε are means over polarisations. The film is free-standing and has that mean ε, and the sunlight is AM1.5G. The sphere is far smaller than the wavelength, and a value for a range is a mean over photon energy.", "The lowest plasmon is taken as the first energy at which ε₁ rises through zero with an ε₂ under 2, or under 5 if that zero is sharp. The strongest peak of energy loss can lie far higher. Over 8 eV ε₁ often grazes zero, so the plasmon can be many eV wide, and another zero could have counted. Its energy hasn't been tested against measurement."], "values": {"unscreened_plasma_energy_of_free_electrons_eV": 2.34, "least_unscreened_plasma_energy_over_polarisations_eV": 2.22, "polarisation_of_plasmon_and_onset": "along c", "lowest_plasmon_eV": 17.47, "interband_onset_eV": null, "reflectance_percent": {"450 nm": 45, "550 nm": 51, "633 nm": 55, "650 nm": 56}, "permittivity_at_633_nm": {"ε1": -0.6, "ε2": 20}, "interband_ε2": {"0.5 eV": 60, "0.75 eV": 49, "1 eV": 44, "1.25 eV": 34, "1.5 eV": 31, "2 eV": 20, "3 eV": 14, "5 eV": 12}, "plasmonic_quality_−ε1/ε2_at_633_nm": 0.03, "colour_CIELAB": {"L*": 77, "a*": 2, "b*": 6, "C*": 7}, "sunlight_absorbed_by_an_opaque_piece_percent": 44, "daylight_through_a_10_nm_film_percent": 26, "width_of_hyperbolic_range_eV": 0.0, "absorption_of_a_small_sphere_in_water_um2_per_um3": {"400 to 700 nm": 16, "700 to 1350 nm": 4.6}, "mean_interband_ε2_from_800_to_2500_nm": 42}, "structure": {"cell": {"a": 8.691, "c": 5.842}, "sites": [["Zr", "4d", "1/3", "2/3", 0], ["Zr", "6g", 0.2702, 0, 0.25], ["Al", "2b", 0, 0, 0], ["Sb", "6g", 0.6124, 0, 0.25]], "relaxed_in": "r²SCAN", "starting_structure": "a calculated one from the Materials Project"}, "ground_state": {"method": "r²SCAN", "program": "dft", "energy_above_hull_meV_per_atom": 0, "magnetic_order": "none"}, "notes_on_the_results": {"notes": ["The free electrons' plasma energy is 2.34 eV (2.2 across c and 2.6 along c). The plasmon is given for light polarised along c, where the crystal conducts best. That polarisation's ε₁ first rises through zero at 0.34 eV, but with an ε₂ of 96 that is too damped to count as a plasmon. The lowest zero that is sharp, or has little loss, is the plasmon at 17.47 eV.", "For light polarised along c, the ε₂ of the transitions between bands is already over 1 at 0.3 eV, the lowest energy that is looked at, so no onset is given. A clear window, in which it stays under 1 just above the plasmon, is looked for only where the plasmon lies under 5 eV.", "At 633 nm, by axis, ε is 3.0 + 21i across c and −7.8 + 18i along c. Depending on the polarisation, it reflects 52% across c and 62% along c, a contrast of 10 points.", "The absorption of a small sphere of it in water has no strong, clear peak between 0.5 and 5 eV, but rises to 39 μm² per μm³ by 5 eV. The sphere's plasmon needs ε₁ near −3.5 and a small ε₂.", "From 4.29 eV to 5.15 eV, ε₁ is negative for one polarisation and positive for another, and that is the widest of several such stretches. But to count as hyperbolic it has to be larger in size than ε₂ in both, and no such range is 0.05 eV wide. Within that stretch it comes nearest at 4.76 eV, where ε is 2.1 + 13i across c and −1.9 + 12i along c."]}, "run_times": {"this_property": ["r²SCAN single point with independent-particle optics (18 atoms, 200 k-points, 159 empty bands): 43 min on 4 vCPUs (AMD EPYC)."]}}